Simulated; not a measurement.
{"formula": "Cu2InAlSe4", "space_group": "I-4", "property": "point defect", "of": {"defect": "Cu vacancy", "site": ["Cu", "2c", 0, 0.5, 0.25]}, "method": {"name": "r²SCAN supercell at one k-point, searched from several starting structures in PBEsol, corrected for its size, and set against HSE06's band edges", "program": "VASP 6.6.1, with our DFT code for the band edges and the permittivity, and pydefect 0.10.1 for the correction"}, "notes": ["The remaining notes are on the crystal's structure and ground state.", "r²SCAN puts Cu's and Ag's filled d levels too high, so such a compound's gap is typically 0.6 to 1.1 eV too narrow, and can close."], "structure": {"cell": {"a": 5.697, "c": 11.364}, "sites": [["Cu", "2a", 0, 0, 0], ["Cu", "2c", 0, 0.5, 0.25], ["In", "2b", 0, 0, 0.5], ["Al", "2d", 0, 0.5, 0.75], ["Se", "8g", 0.2337, 0.2368, 0.8681]], "relaxed_in": "r²SCAN", "starting_structure": "a calculated one from the Materials Project"}, "values": {"host_band_gap_eV": 1.47, "stable_charges": [0, -1], "transition_levels": [{"charges": "0/-1", "above_valence_band_eV": 0.08, "below_conduction_band_eV": 1.39, "kind": "shallow acceptor"}], "formation_energy_with_fermi_level_at_valence_band_top_eV": {"0": 0.52, "-1": 0.6}, "formation_energy_with_fermi_level_in_mid_gap_eV": -0.13, "growth_for_these_energies": {"favours_the_defect": "most", "chemical_potentials_from_elements_at_0_K_eV": {"Cu": -0.46}, "in_equilibrium_with": ["elemental Se", "solid CuAlSe₂ from the Materials Project", "solid CuInSe₂ from the Materials Project", "solid InAlSe₃ from the Materials Project"]}, "opposite_growth": {"chemical_potentials_from_elements_at_0_K_eV": {"Cu": 0.0}, "in_equilibrium_with": ["elemental Cu"], "adds_to_formation_energy_eV": 0.46}}, "ground_state": {"method": "r²SCAN", "program": "our DFT code", "energy_above_hull_meV_per_atom": 4, "magnetic_order": "none"}, "notes_on_the_results": {"notes": ["Charges from +1 to −1 were calculated, in a supercell of 48 atoms whose images lie 10.7 Å apart. There, at one mean-value k-point, away from Γ, VASP relaxed seven defect structures with PBEsol, and then, with r²SCAN, the best at each charge that the defect held. A relaxation stops, often at its first step in the second functional, once it is predicted to gain under 4 meV more in the first or 8 meV in the second, and that gain is counted. One that runs out of steps may have up to 50 meV left. The size correction (after Kumagai and Oba) uses a static permittivity of 10.8 to 11.3 by axis. Of two sites it is on the one that is lowest at a charge of −1, by 0.04 eV in PBEsol. Its other charges were started only there, and on another site its levels may differ.", "Aligned by the mean electrostatic potential, HSE06's valence-band top lies 0.64 eV below r²SCAN's, and its conduction-band bottom 0.13 eV above r²SCAN's, whose gap is 0.70 eV with the supercell's settings. Unless it is said below, a deep level stays put while those edges move, so its depth changes by that edge's shift.", "The level (0/−1) is shallow: no deeper state of its hole was found by a search that began in PBEsol, and a hydrogen-like model with a calculated band mass of 0.69 free-electron masses binds it by roughly 0.078 eV.", "At a charge of −1, its 4 nearest Se (at first 2.43 Å away) move about 0.05 Å inwards.", "These energies put the crystal 4 meV per atom above its competing phases of other formulas, which is within the functional's error, so it is taken as level with them, which narrows the chemical potentials' range or fixes them.", "With the Fermi level less than 0.87 eV below the conduction-band bottom its energy is below zero, so it would form until it had pushed the Fermi level back."], "on_the_method": {"known_error": "This sort of defect wasn't checked systematically, but donors' levels deeper than 0.1 eV were 0.4 eV from measured ones on average, and anion vacancies' 0.6 eV; formation energies were 0.5 eV off for Schottky and Frenkel pairs, nearly all in halides, and a like calculation of neutral oxygen vacancies was 0.8 eV off."}}, "run_times": {"this_property": ["Our DFT code, r²SCAN single point (8 atoms, 4×4×4 k-mesh): 9 s on 4 vCPUs (Intel Xeon Platinum 8488C).", "Our DFT code, HSE06 single point (8 atoms, 75 k-points): 30 s on 16 vCPUs (Intel Xeon).", "Our DFT code, r²SCAN single point with band energies (8 atoms, 5×5×5 k-mesh, bands at 4 k-points): 11 s on 4 vCPUs (Intel Xeon 6975P-C).", "Our DFT code, r²SCAN DFPT Γ-point phonons, permittivity and Born charges with their ground state (8 atoms, 200 k-points, further k-points of its own for the field's response): 2.2 min on 16 vCPUs (AMD EPYC).", "pydefect, finite-size charge corrections, 6 runs: 2 to 3 s each on 4 vCPUs (AMD EPYC), summing to 15 s.", "Its runs, timed or not, include those on the perfect crystal, and any on an element, but not those behind its hull of competing phases."]}}